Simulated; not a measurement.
{"series": "on bare Al(111): Ti(NMe₂)₄ loses one NMe₂ after another, the first as it arrives from the gas", "what_changes": "the number of ligands already lost", "about": "These values are gathered from the members' own records, and the series may have further members that aren't given here. A pair of members is compared in the methods that have both. The methods disagree on it if two put it in opposite orders, each by more than any stated margin, and it's otherwise too close to tell if one is within that margin. Signs are counted likewise. A percentage is null where the mean size is within the margin. Agreement between methods doesn't show that they're right.", "quantities": [{"quantity": "the largest rise on the whole way from the reactants to the products, any desorption included, in eV", "methods_and_checks": [{"for": ["0"], "about": "Plane-wave PAW DFT on slabs in the DFT code, with no zero-point terms. A learned potential proposed the structures, r²SCAN+rVV10 converged them, and any other method is a single point on those. This sort of step missed our check against measurements. Against 10 barriers from the gas to the dissociation of H₂, CH₄ and NH₃ on elemental metals, derived from experiments, r²SCAN+rVV10 was off by 0.34 eV on average (55% of their mean size), and too low in 9. Of 24 differences over 0.3 eV between those cases, r²SCAN+rVV10 had the right sign in 24, and was off by 0.26 eV (35%) on average. Most of the references are for a rigid face, where ours relaxes. That of H₂ on Ru is on the way in from the gas, where ours is a later saddle. No precursor was checked. RPBE has no dispersion term, so can put a state that dispersion binds, as it does a large adsorbed molecule, far too high. The methods' agreement is therefore also counted without it."}, {"for": ["1"], "about": "Plane-wave PAW DFT on slabs in the DFT code, with no zero-point terms. A learned potential proposed the structures, r²SCAN+rVV10 converged them, and any other method is a single point on those. This sort of step hasn't been checked against measurements. Where 17 of our saddles' energies from the gas were set against experiments, mostly for small molecules on silicon and metals, r²SCAN+rVV10 was off by 0.38 eV on average (70% of their mean size), and too low in 16. On the same structures the error was 0.30 eV (55%) in rev-vdW-DF2, 0.28 eV (51%) in RPBE. RPBE has no dispersion term, so can put a state that dispersion binds, as it does a large adsorbed molecule, far too high. The methods' agreement is therefore also counted without it."}], "members": [{"member": "0", "note": "Its own record lists a doubt. One of its bonds parts where no saddle was located, so its value may be too low. Its saddle is very loose, or another motion's.", "r²SCAN+rVV10": 0.5, "rev-vdW-DF2": 0.4, "RPBE": 1.37}, {"member": "1", "note": "Its own record lists a doubt.", "r²SCAN+rVV10": 0.86, "rev-vdW-DF2": 0.7, "RPBE": 0.7}], "agreement": {"margin": 0.03, "all methods but RPBE": {"on_each_member's_sign": {"agree": 2, "disagree": 0}, "on_each_pair's_order": {"agree": 1, "disagree": 0}}, "all methods": {"on_each_member's_sign": {"agree": 2, "disagree": 0}, "on_each_pair's_order": {"agree": 0, "disagree": 1}}, "rev-vdW-DF2 against r²SCAN+rVV10": {"on_each_member's_sign": {"agree": 2, "disagree": 0}, "on_each_pair's_order": {"agree": 1, "disagree": 0}, "mean_difference": -0.13, "mean_absolute_difference_as_percent_of_the_mean_size": 19.1, "mean_absolute_difference_in_changes_between_members_as_percent_of_their_mean_size": 16.7}, "RPBE against r²SCAN+rVV10": {"on_each_member's_sign": {"agree": 2, "disagree": 0}, "on_each_pair's_order": {"agree": 0, "disagree": 1}, "mean_difference": 0.355, "mean_absolute_difference_as_percent_of_the_mean_size": 75.7, "mean_absolute_difference_in_changes_between_members_as_percent_of_their_mean_size": 286.1}}}, {"quantity": "the reaction energy, in eV", "methods_and_checks": [{"for": ["0"], "about": "Plane-wave PAW DFT on slabs in the DFT code, with no zero-point terms. A learned potential proposed the structures, r²SCAN+rVV10 converged them, and any other method is a single point on those. This sort of step missed our check against measurements. Against 10 barriers from the gas to the dissociation of H₂, CH₄ and NH₃ on elemental metals, derived from experiments, r²SCAN+rVV10 was off by 0.34 eV on average (55% of their mean size), and too low in 9. Of 24 differences over 0.3 eV between those cases, r²SCAN+rVV10 had the right sign in 24, and was off by 0.26 eV (35%) on average. Most of the references are for a rigid face, where ours relaxes. That of H₂ on Ru is on the way in from the gas, where ours is a later saddle. No precursor was checked. RPBE has no dispersion term, so can put a state that dispersion binds, as it does a large adsorbed molecule, far too high. The methods' agreement is therefore also counted without it."}, {"for": ["1"], "about": "Plane-wave PAW DFT on slabs in the DFT code, with no zero-point terms. A learned potential proposed the structures, r²SCAN+rVV10 converged them, and any other method is a single point on those. This sort of step hasn't been checked against measurements. Where 17 of our saddles' energies from the gas were set against experiments, mostly for small molecules on silicon and metals, r²SCAN+rVV10 was off by 0.38 eV on average (70% of their mean size), and too low in 16. On the same structures the error was 0.30 eV (55%) in rev-vdW-DF2, 0.28 eV (51%) in RPBE. RPBE has no dispersion term, so can put a state that dispersion binds, as it does a large adsorbed molecule, far too high. The methods' agreement is therefore also counted without it."}], "members": [{"member": "0", "note": "Its own record lists a doubt.", "r²SCAN+rVV10": -1.03, "rev-vdW-DF2": -1.13, "RPBE": 1.21}, {"member": "1", "note": "Its own record lists a doubt.", "r²SCAN+rVV10": 0.69, "rev-vdW-DF2": 0.59, "RPBE": 0.51}], "agreement": {"margin": 0.03, "all methods but RPBE": {"on_each_member's_sign": {"agree": 2, "disagree": 0}, "on_each_pair's_order": {"agree": 1, "disagree": 0}}, "all methods": {"on_each_member's_sign": {"agree": 1, "disagree": 1}, "on_each_pair's_order": {"agree": 0, "disagree": 1}}, "rev-vdW-DF2 against r²SCAN+rVV10": {"on_each_member's_sign": {"agree": 2, "disagree": 0}, "on_each_pair's_order": {"agree": 1, "disagree": 0}, "mean_difference": -0.1, "mean_absolute_difference_as_percent_of_the_mean_size": 11.6, "mean_absolute_difference_in_changes_between_members_as_percent_of_their_mean_size": 0.0}, "RPBE against r²SCAN+rVV10": {"on_each_member's_sign": {"agree": 1, "disagree": 1}, "on_each_pair's_order": {"agree": 0, "disagree": 1}, "mean_difference": 1.03, "mean_absolute_difference_as_percent_of_the_mean_size": 140.7, "mean_absolute_difference_in_changes_between_members_as_percent_of_their_mean_size": 140.7}}}]}